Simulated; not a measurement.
{"material": "amorphous Ta₆₅Zn₃₅ oxide", "family": "optical oxide films and glasses", "design": {"base": "Ta", "second": "Zn", "second_percent": 35, "third": null, "third_percent": 0, "fourth": null, "fourth_percent": 0}, "nominal_atomic_percent": {"O": 66.39, "Ta": 21.85, "Zn": 11.76}, "method": "One cell of this glass, which learned potentials quenched from the melt and DFT then relaxed. One cell's values scatter about the glass's. Springs kept the hot anions from pairing. So fast a quench leaves more disorder than a real glass has, and the composition may really crystallise or unmix. VASP then calculated the cells in r²SCAN+rVV10 at one k-point, without spin. A cell counts as relaxed if no force is over 0.15 eV/Å. A learned potential proposes how the ions follow a strain or a field, and directions in which it slides are pinned. That can leave one cell's modulus a fifth too high. The moduli are Voigt's averages, an upper bound. Neighbours are counted within 1.32 times the cation's usual distance to its three nearest anions, and their means are over the cations. The mean bond length averages each kind of bond's median. The formation energy is from the elements' crystals and molecules, whose runs had their own cutoff and k-meshes, with no correction. The electrons' responses are plain r²SCAN's. The spectrum is of independent electrons on a finer mesh, with the empty bands raised by HSE06's shift. Tauc's line is fitted where α is 30,000 to 200,000 per cm, and no gap is given where it ends well below the cells' lowest transitions. The index is at 633 nm, from ε∞ in a finite field, with that spectrum's dispersion.", "check_against_measurements": {"summary": "Against measurements on dense films and bulk glasses of oxides and oxynitrides, this method's mean error, and its root-mean-square error in a change, were: density 1% low and 5% (45 cases); Young's modulus 18% low and 21% (29 cases); index 1% high and 3% (34 cases); dielectric constant κ 3% low and 37% (76 cases); Tauc gap 13% low and 23% (31 cases, and 1 with no value). Over amorphous materials of all sorts, they were 1% high and 2% for 50 bond lengths, and 1% high and 13% for 53 coordination numbers. No formation energy or thermal conductivity was compared.", "properties": {"density": {"bar": "met", "least_change_taken_as_resolved": "12%"}, "Young's modulus": {"bar": "missed, with an error in a change of 21% (23% among films), against a bar of 11% and 64% for predicting no change", "least_change_taken_as_resolved": "26%"}, "refractive index": {"bar": "missed, with an error in a change of 4.1% among films, against a bar of 3.5% and 19% for predicting no change", "least_change_taken_as_resolved": "7%"}, "dielectric constant κ": {"bar": "missed, with an error in a change of 37% (45% among films), against a bar of 15% and 90% for predicting no change", "least_change_taken_as_resolved": "57%"}, "Tauc gap": {"bar": "missed, with an error in a change of 23%, against a bar of 9% and 39% for predicting no change", "least_change_taken_as_resolved": "26%"}, "mean bond length": {"bar": "missed, with an error in a change of 2.7% among films, against a bar of 2% and 22% for predicting no change", "least_change_taken_as_resolved": "4%"}, "mean coordination number": {"bar": "missed, with an error in a change of 13% (15% among films), against a bar of 10% and 69% for predicting no change", "least_change_taken_as_resolved": "17%"}}}, "atoms_in_the_cell": {"O": 67, "Ta": 22, "Zn": 12}, "density_g_per_cm3": 6.773, "youngs_modulus_gpa": 69.084, "mean_coordination": 5.088, "mean_bond_length_angstrom": 1.959, "formation_energy_ev_per_atom": -2.646, "static_dielectric_constant": 15.109, "refractive_index": 1.999, "tauc_gap_ev": 4.706, "bulk_modulus_gpa": 59.104, "shear_modulus_gpa": 26.465, "electronic_dielectric_constant": 3.847, "hse06_gap_between_levels_at_gamma_ev": 4.586, "failures": [], "structure_from_the_learned_potential": {"cubic_cell_side_angstrom": 11.311, "positions_angstrom": {"O": [[0.726, 7.634, 8.0], [5.845, 7.043, 10.607], [2.451, 9.907, 8.127], [7.872, 7.106, 5.585], [10.581, 6.984, 4.67], [3.924, 1.533, 9.459], [2.858, 2.655, 2.138], [5.802, 3.904, 4.031], [7.552, 11.052, 2.649], [9.19, 6.894, 9.117], [11.27, 11.035, 7.257], [4.551, 4.9, 6.231], [9.446, 2.092, 6.284], [1.114, 9.712, 1.303], [1.848, 1.412, 7.737], [0.518, 4.568, 5.479], [8.375, 4.309, 9.599], [8.419, 10.797, 8.534], [3.227, 6.798, 8.558], [2.156, 6.669, 5.747], [1.676, 5.072, 3.012], [9.053, 4.917, 7.017], [4.244, 1.552, 4.009], [9.349, 2.025, 9.407], [9.107, 10.287, 5.862], [7.384, 5.341, 2.525], [1.539, 9.296, 5.868], [11.166, 3.289, 7.887], [9.435, 2.58, 0.831], [2.417, 3.854, 7.888], [6.643, 6.303, 8.047], [2.136, 11.131, 4.115], [4.986, 9.797, 9.881], [6.747, 1.645, 10.172], [4.173, 8.128, 6.444], [0.302, 7.761, 11.138], [9.522, 8.966, 1.189], [6.345, 8.205, 1.761], [2.7, 3.268, 4.936], [1.075, 1.712, 10.557], [3.835, 8.236, 0.978], [7.188, 9.775, 11.284], [7.296, 2.725, 7.704], [10.519, 0.172, 0.293], [4.437, 4.991, 1.793], [6.825, 4.035, 0.242], [0.441, 5.423, 9.621], [3.617, 11.266, 6.356], [4.938, 2.207, 6.734], [5.049, 10.902, 1.505], [0.631, 1.452, 2.482], [1.598, 7.658, 3.194], [5.257, 7.104, 3.997], [2.324, 6.072, 0.483], [10.668, 9.553, 3.881], [0.609, 3.72, 0.925], [8.173, 8.458, 3.501], [6.43, 9.796, 6.395], [2.792, 3.825, 10.651], [5.749, 0.326, 8.07], [9.594, 8.212, 6.994], [6.236, 2.194, 2.119], [10.6, 9.422, 9.556], [6.729, 1.078, 4.981], [1.036, 1.577, 5.385], [5.267, 4.093, 9.054], [5.157, 10.448, 4.249]], "Ta": [[11.042, 7.062, 9.461], [8.323, 6.572, 7.355], [6.113, 4.102, 2.052], [9.23, 3.113, 7.779], [7.772, 9.427, 1.784], [0.969, 6.25, 4.376], [8.204, 2.816, 10.713], [9.845, 9.981, 7.82], [5.728, 2.335, 8.596], [2.322, 2.473, 9.347], [5.536, 0.033, 6.061], [1.163, 3.216, 6.573], [2.48, 8.185, 7.292], [10.933, 9.659, 0.2], [1.714, 11.139, 6.344], [4.586, 3.295, 5.254], [2.342, 4.391, 1.341], [9.489, 8.627, 4.876], [5.392, 8.661, 11.302], [2.247, 1.67, 3.686], [5.705, 0.474, 2.894], [11.252, 1.936, 0.815]], "Zn": [[2.377, 5.646, 9.842], [5.539, 8.7, 5.076], [4.617, 6.955, 2.195], [6.831, 10.845, 9.605], [6.699, 5.42, 10.001], [7.203, 6.605, 3.863], [8.504, 0.716, 5.489], [3.942, 10.926, 8.755], [1.903, 7.813, 1.202], [4.048, 6.484, 5.308], [1.208, 9.577, 3.391], [4.737, 5.729, 8.022]]}}, "structure_relaxed_by_dft": {"cubic_cell_side_angstrom": 11.269, "positions_angstrom": {"O": [[0.706, 7.61, 7.929], [5.796, 7.022, 10.58], [2.431, 9.878, 8.076], [7.832, 7.096, 5.56], [10.52, 6.962, 4.661], [3.892, 1.524, 9.451], [2.872, 2.617, 2.079], [5.818, 3.895, 4.017], [7.612, 11.062, 2.678], [9.075, 6.896, 9.117], [11.247, 11.022, 7.248], [4.526, 4.838, 6.2], [9.45, 2.151, 6.262], [1.115, 9.706, 1.299], [1.881, 1.406, 7.663], [0.487, 4.533, 5.452], [8.357, 4.285, 9.556], [8.391, 10.862, 8.5], [3.187, 6.767, 8.518], [2.133, 6.628, 5.727], [1.666, 5.013, 3.005], [9.049, 4.921, 7.013], [4.261, 1.544, 3.955], [9.34, 2.03, 9.446], [9.079, 10.295, 5.832], [7.416, 5.307, 2.49], [1.529, 9.255, 5.819], [11.167, 3.249, 7.941], [9.359, 2.591, 0.919], [2.408, 3.848, 7.839], [6.571, 6.252, 8.004], [2.138, 11.087, 4.066], [4.964, 9.781, 9.872], [6.711, 1.612, 10.179], [4.167, 8.09, 6.397], [0.338, 7.757, 11.055], [9.512, 8.896, 1.214], [6.366, 8.16, 1.747], [2.696, 3.209, 4.915], [1.042, 1.704, 10.514], [3.812, 8.242, 1.018], [7.213, 9.732, 11.225], [7.302, 2.654, 7.712], [10.424, 0.174, 0.291], [4.418, 4.962, 1.797], [6.783, 4.053, 0.218], [0.365, 5.428, 9.585], [3.62, 11.205, 6.271], [4.917, 2.182, 6.74], [5.184, 10.764, 1.472], [0.603, 1.46, 2.478], [1.576, 7.616, 3.183], [5.243, 7.051, 3.977], [2.332, 6.063, 0.491], [10.611, 9.526, 3.856], [0.593, 3.717, 0.907], [8.109, 8.451, 3.507], [6.443, 9.745, 6.387], [2.754, 3.822, 10.596], [5.711, 0.296, 8.051], [9.517, 8.206, 6.986], [6.259, 2.175, 2.076], [10.504, 9.365, 9.507], [6.705, 1.117, 4.972], [1.003, 1.548, 5.339], [5.234, 4.048, 9.037], [5.203, 10.395, 4.211]], "Ta": [[10.95, 7.086, 9.397], [8.259, 6.559, 7.345], [6.11, 4.089, 2.053], [9.217, 3.129, 7.806], [7.771, 9.422, 1.779], [0.945, 6.207, 4.353], [8.156, 2.801, 10.722], [9.781, 10.003, 7.766], [5.708, 2.299, 8.595], [2.281, 2.467, 9.301], [5.536, 0.026, 6.056], [1.141, 3.18, 6.541], [2.472, 8.142, 7.243], [10.885, 9.633, 0.192], [1.712, 11.102, 6.296], [4.598, 3.227, 5.22], [2.342, 4.368, 1.32], [9.435, 8.601, 4.872], [5.373, 8.65, 0.028], [2.237, 1.664, 3.639], [5.746, 0.458, 2.875], [11.168, 1.94, 0.812]], "Zn": [[2.302, 5.647, 9.804], [5.563, 8.642, 5.057], [4.583, 6.924, 2.19], [6.813, 10.791, 9.581], [6.7, 5.438, 9.962], [7.2, 6.575, 3.825], [8.524, 0.794, 5.411], [3.89, 10.883, 8.774], [1.885, 7.803, 1.191], [4.031, 6.423, 5.282], [1.192, 9.537, 3.377], [4.674, 5.649, 8.004]]}}, "run_times": ["melt and quench on the learned potential PET-MAD-S 1.6 (with VASP's single points, to correct its pressure), 6 runs (99 to 101 atoms): 4,077 to 11,780 s each on 4 vCPUs (AMD EPYC, Intel Xeon).", "r²SCAN+rVV10 relaxation in VASP, 6 runs (99 to 101 atoms): 1,154 to 2,786 s each on 16 vCPUs (AMD EPYC, Intel Xeon).", "r²SCAN response to a field in VASP, 4 runs (101 atoms): 1,913 to 4,194 s each on 16 vCPUs (AMD EPYC).", "r²SCAN+rVV10 force constants in VASP, 4 runs (101 atoms): 928 to 1,808 s each on 16 vCPUs (AMD EPYC, Intel Xeon).", "r²SCAN+rVV10 elastic constants in VASP, 6 runs (99 to 101 atoms): 1,846 to 3,113 s each on 16 vCPUs (AMD EPYC, Intel Xeon).", "HSE06 levels in VASP, 4 runs (101 atoms): 197 to 700 s each on 16 vCPUs (AMD EPYC, Intel Xeon).", "r²SCAN optical spectrum in VASP, 4 runs (101 atoms): 632 to 1,400 s each on 16 vCPUs (AMD EPYC, Intel Xeon).", "r²SCAN response to a field in VASP (again, by damped steps, as the Born charges had missed their sum rule) (101 atoms): 3,759 s on 16 vCPUs (Intel Xeon)."]}